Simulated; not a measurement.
{"material": "YPb3", "space_group": "Pm-3m (221)", "method": "Plane-wave PAW DFT in our DFT code, on a perfect, fully ordered crystal, which may really be disordered, or stable only at another pressure or temperature. The main method, r²SCAN, relaxed it at 0 K within its space group, and searched its primitive cell for a lower electronic or magnetic state. Its Fermi surface is in r²SCAN, PBEsol, LAK (the meta-GGA of Lebeda, Aschebrock and Kümmel), HSE06 and r²SCAN with spin–orbit coupling, all from that structure and any moments, with no further search. Spin–orbit coupling is left out unless it's named. The interpolated bands were cut into sheets at a row of energies, for a thermal mean at 295 K, and Chambers's formula was summed over the electrons' semiclassical orbits on them, without magnetic breakdown. Except in any section on phonons, the scattering isn't calculated. Every state is assumed to have either the same mean free path λ or the same relaxation time, whose size then cancels from the weak-field Hall coefficient. In r²SCAN, PBEsol, LAK and HSE06 the sheets are the program's coarser ones, since the run with the usual ones failed. The Hall tensors for assumed scattering in r²SCAN, PBEsol, LAK and HSE06, at 295 K, and any bands' parts of them, come instead from further runs, in which our own code summed the weak-field limit of Chambers's formula over the sheets' triangles, with no orbits. Those sheets were cut at the usual accuracy, though in r²SCAN, PBEsol, LAK and HSE06 without the program's optional refinement.", "definitions": "The Hall tensor R is that of E = (R B) × J, and is negative for electrons. Its mean is a third of its trace. The Hall density is 1/|eR|, from that mean, and counts the carriers only for a single round pocket. ρλ is the resistivity times an equal path, and its mean is that of the mean conductivity. The Hall mobility is the size of the mean R over the mean resistivity, so in an anisotropic metal it mixes directions. It's left out where the anisotropy is extreme, or puts it above the mobility for every choice of axes. The ballistic conductance is per area of the named plane. x lies along a, y in the plane of a and b, and z at right angles to both.", "tests": "Our tests, as shares of a Hall tensor's largest component (or of 0.5e-10 m³/C, if that is more), for assumed scattering: in the main method, finer meshes and sheets moved about 4,000 metals' tensors at 0 K by a median 0.3%, about one in 100 by over 10%, and the worst by 56%. Our own sum over the triangles stands in for the orbits where the usual sheets failed, where ρλ differs over tenfold between directions, or where the tensors at 0 and 295 K lie very far apart. In PBEsol, VASP with BoltzTraP2 repeated 131 cells of up to 8 atoms within a median 2.5% for equal paths and 5% for equal times, though a tenth were over about 20% off, and the worst 73%. The finer settings moved the mean transverse magnetoresistance at 100 T nm by a median 0.3% of itself and up to 20%, where it's over 0.001%. HSE06's k-mesh is twice as coarse as the others', and neither it nor the phonons' meshes were tested.", "lab_check": "Our Hall coefficients missed their lab check, which was fixed beforehand for equal paths. In 15 nonmagnetic compounds at room temperature, two of them silicides and none an aluminide, the main method's differed from the measured ones by a median 59%, with one sign wrong, and 5 of 14 elements' signs were wrong too. For equal times the compounds' differed by 57%, with no sign wrong. With the phonons' own scattering they differed by 39%, with no sign wrong, in the 14 that gave a value. Most of the measurements are of films or were read off figures, and three doubtful ones were left out. Other studies of three of our worst misses, which we looked for only afterwards, differ from those used by up to tenfold and lie nearer to ours, so these figures may overstate our errors up to twofold.", "series": ["Crystals in Pm-3m with 3 Pb and 1 X in the primitive cell: Hall coefficients", "Crystals in Pm-3m with 1 Y and 3 X in the primitive cell: Hall coefficients"], "with_the_phonons'_scattering": {"method": "The linearised Boltzmann equation was solved at 295 K, at each functional's own 0 K lattice and without spin–orbit coupling, with harmonic phonons and their couplings from density-functional perturbation theory. It leaves out thermal expansion, anharmonicity, defects and all other scattering. The mean free path is ρλ over the resistivity, averaged over three axes.", "doubts": ["Some of these results are doubtful; see the notes after them."], "by_method": {"r²SCAN": {"Hall_coefficient_1e-10_m3_C": 0.263, "resistivity_uohm_cm": 27.9, "mean_free_path_nm": 3.61, "Hall_mobility_cm2_V_s": 0.94, "cell_lengths_A": [4.861, 4.861, 4.861]}, "PBEsol": {"Hall_coefficient_1e-10_m3_C": 0.605, "resistivity_uohm_cm": 23.4, "mean_free_path_nm": 4.29, "Hall_mobility_cm2_V_s": 2.6, "cell_lengths_A": [4.808, 4.808, 4.808]}, "RPBE": {"Hall_coefficient_1e-10_m3_C": 0.707, "resistivity_uohm_cm": 33.4, "mean_free_path_nm": 3.17, "Hall_mobility_cm2_V_s": 2.1, "cell_lengths_A": [4.957, 4.957, 4.957]}}, "the_resistivity's_lab_check": "This method missed its lab check. At room temperature the main method differed from the measured phonon-limited resistivities of 10 compounds by a factor of 1.6 on average (7 too low). Studies of one compound can differ by 70%. It differed from 16 less certain values, most of which include defects' resistance, by a factor of 1.9 on average (15 too low).", "notes_on_the_results": {"doubts": ["In r²SCAN the program puts the Hall tensor's numerical error at over 5%.", "In RPBE the resistivity hadn't converged with the scattering's mesh."]}}, "Hall_coefficient_at_295_K_for_assumed_scattering_1e-10_m3_C": {"r²SCAN": {"equal_mean_free_paths": 1.79, "equal_relaxation_times": 0.497}, "PBEsol": {"equal_mean_free_paths": 2.64, "equal_relaxation_times": 0.868}, "LAK": {"equal_mean_free_paths": 1.61, "equal_relaxation_times": 0.436}, "HSE06": {"equal_mean_free_paths": 2.09, "equal_relaxation_times": 0.666}, "r²SCAN with spin–orbit coupling": {"equal_mean_free_paths": 7.95, "equal_relaxation_times": 4.55}}, "its_mean_for_equal_paths": {"sign": "All 5 methods with a value have it positive, though they share that assumption.", "range_across_methods_1e-10_m3_C": 6.34, "as_percent_of_their_mean_size": 200.0}, "from_that_mean": {"r²SCAN": {"sign": "as of holes", "Hall_density_1e22_per_cm3": 3.48, "Hall_density_per_atom": 0.999, "Hall_mobility_for_each_nm_of_path_cm2_V_s": 1.78}, "PBEsol": {"sign": "as of holes", "Hall_density_1e22_per_cm3": 2.37, "Hall_density_per_atom": 0.68, "Hall_mobility_for_each_nm_of_path_cm2_V_s": 2.57}, "LAK": {"sign": "as of holes", "Hall_density_1e22_per_cm3": 3.87, "Hall_density_per_atom": 1.11, "Hall_mobility_for_each_nm_of_path_cm2_V_s": 1.6}, "HSE06": {"sign": "as of holes", "Hall_density_1e22_per_cm3": 2.99, "Hall_density_per_atom": 0.859, "Hall_mobility_for_each_nm_of_path_cm2_V_s": 2.08}, "r²SCAN with spin–orbit coupling": {"sign": "as of holes", "Hall_density_1e22_per_cm3": 0.785, "Hall_density_per_atom": 0.225, "Hall_mobility_for_each_nm_of_path_cm2_V_s": 6.0}}, "by_band_in_r²SCAN_for_equal_paths": {"about": "The bands near the Fermi level, upwards in energy, but for those with next to no part. Two that a screw axis sticks together on a face of the zone count as one.", "bands": [{"percent_of_the_conductivity": 3.4, "part_of_the_mean_Hall_coefficient_1e-10_m3_C": 0.262}, {"percent_of_the_conductivity": 90.6, "part_of_the_mean_Hall_coefficient_1e-10_m3_C": 2.78}, {"percent_of_the_conductivity": 5.9, "part_of_the_mean_Hall_coefficient_1e-10_m3_C": -1.25}]}, "magnetoresistance": {"about": "The rise of the resistivity in a field, in % and to no finer than 0.001, for equal paths. It depends only on the field times the path. A mean is over fields and currents along x, y and z. These values have no lab check.", "transverse_mean": {"r²SCAN": {"100 T nm": 3.0, "1000 T nm": 53.0}, "PBEsol": {"100 T nm": 3.1, "1000 T nm": 54.0}, "LAK": {"100 T nm": 2.9, "1000 T nm": 52.0}, "HSE06": {"100 T nm": 2.9, "1000 T nm": 51.0}, "r²SCAN with spin–orbit coupling": {"100 T nm": 1.5, "1000 T nm": 31.0}}, "longitudinal_mean": {"r²SCAN": {"100 T nm": 2.1, "1000 T nm": 30.0}, "PBEsol": {"100 T nm": 2.3, "1000 T nm": 36.0}, "LAK": {"100 T nm": 2.0, "1000 T nm": 29.0}, "HSE06": {"100 T nm": 2.1, "1000 T nm": 29.0}, "r²SCAN with spin–orbit coupling": {"100 T nm": 1.3, "1000 T nm": 23.0}}}, "Fermi_surface": {"r²SCAN": {"rho_lambda_1e-16_ohm_m2": 10.1, "mean_speed_1e5_m_s": 10.1, "ballistic_conductance_1e15_S_m2": {"(001)": 0.757, "(110)": 0.733, "(111)": 0.733}}, "PBEsol": {"rho_lambda_1e-16_ohm_m2": 10.2, "mean_speed_1e5_m_s": 9.29, "ballistic_conductance_1e15_S_m2": {"(001)": 0.748, "(110)": 0.723, "(111)": 0.716}}, "LAK": {"rho_lambda_1e-16_ohm_m2": 10.1, "mean_speed_1e5_m_s": 10.1, "ballistic_conductance_1e15_S_m2": {"(001)": 0.757, "(110)": 0.734, "(111)": 0.734}}, "HSE06": {"rho_lambda_1e-16_ohm_m2": 10.0, "mean_speed_1e5_m_s": 10.9, "ballistic_conductance_1e15_S_m2": {"(001)": 0.76, "(110)": 0.736, "(111)": 0.736}}, "r²SCAN with spin–orbit coupling": {"rho_lambda_1e-16_ohm_m2": 13.3, "mean_speed_1e5_m_s": 7.23, "ballistic_conductance_1e15_S_m2": {"(001)": 0.572, "(110)": 0.561, "(111)": 0.553}}}, "at_0_K": {"Hall_coefficient_1e-10_m3_C": {"r²SCAN": {"equal_mean_free_paths": 1.89, "equal_relaxation_times": 0.503}}, "largest_change_of_a_component_with_finer_meshes_and_sheets_in_r²SCAN": {"equal_mean_free_paths": {"1e-10_m3_C": 0.013, "percent_of_the_largest_component": 0.7}, "equal_relaxation_times": {"1e-10_m3_C": 0.004, "percent_of_the_largest_component": 0.8}}}, "copper_calculated_likewise": {"Hall_coefficient_at_295_K_1e-10_m3_C": {"with_the_phonons'_scattering": {"r²SCAN": -0.399, "PBEsol": -0.389, "RPBE": -0.477}, "equal_mean_free_paths": {"r²SCAN": -0.357, "PBEsol": -0.358, "LAK": -0.35, "HSE06": -0.375}, "equal_relaxation_times": {"r²SCAN": -0.452, "PBEsol": -0.453, "LAK": -0.444, "HSE06": -0.472}}, "transverse_magnetoresistance_at_100_T_nm_percent": {"r²SCAN": 0.027, "PBEsol": 0.027, "LAK": 0.027, "HSE06": 0.028}}, "structure_in_r²SCAN": {"conventional_cell": {"lengths_A": [4.8612, 4.8612, 4.8612], "angles_deg": [90.0, 90.0, 90.0]}, "primitive_vectors_A": [[4.8612, 0.0, 0.0], [0.0, 4.8612, 0.0], [0.0, 0.0, 4.8612]], "fractional_sites": [["Y", 0.0, 0.0, 0.0], ["Pb", 0.0, 0.5, 0.5], ["Pb", 0.5, 0.0, 0.5], ["Pb", 0.5, 0.5, 0.0]]}, "run_times": ["r²SCAN relaxation of the crystal, with a search for lower electronic states, in our DFT code (4 atoms): 25 s on 32 vCPUs (AMD EPYC).", "r²SCAN Fermi sheets at 295 K, with their orbits in a magnetic field, in our DFT code, in which at least one calculation stopped for want of memory, 2 runs: 14 to 38 s each on 16 vCPUs (AMD EPYC, Intel Xeon).", "r²SCAN Fermi sheets at 295 K, with their orbits in a magnetic field, in our DFT code (4 atoms): 93 s on 32 vCPUs (AMD EPYC).", "r²SCAN Fermi sheets at 0 K, with their orbits in a magnetic field, in our DFT code, 2 runs (4 atoms): 87 to 210 s each on 16 vCPUs (Intel Xeon).", "PBEsol Fermi sheets at 295 K, with their orbits in a magnetic field, in our DFT code, in which at least one calculation stopped for want of memory: 14 s on 16 vCPUs (AMD EPYC).", "PBEsol Fermi sheets at 295 K, with their orbits in a magnetic field, in our DFT code (4 atoms): 66 s on 16 vCPUs (AMD EPYC).", "LAK Fermi sheets at 295 K, with their orbits in a magnetic field, in our DFT code, in which at least one calculation stopped for want of memory, 2 runs: 40 to 49 s each on 16 vCPUs (Intel Xeon).", "LAK Fermi sheets at 295 K, with their orbits in a magnetic field, in our DFT code (4 atoms): 69 s on 32 vCPUs (AMD EPYC).", "HSE06 Fermi sheets at 295 K, with their orbits in a magnetic field, in our DFT code, in which at least one calculation stopped for want of memory, 2 runs: 35 to 39 s each on 16 vCPUs (Intel Xeon).", "HSE06 Fermi sheets at 295 K, with their orbits in a magnetic field, in our DFT code (4 atoms): 130 s on 32 vCPUs (Intel Xeon).", "r²SCAN with spin–orbit coupling Fermi sheets at 295 K, with their orbits in a magnetic field, in our DFT code (4 atoms): 124 s on 16 vCPUs (Intel Xeon).", "r²SCAN phonons and their Hall coefficient, in our DFT code (4 atoms): 567 s on 32 vCPUs (AMD EPYC 9755).", "PBEsol relaxation of the crystal, with a search for lower electronic states, in our DFT code (4 atoms): 22 s on 32 vCPUs (Intel Xeon).", "PBEsol phonons and their Hall coefficient, in our DFT code (4 atoms): 393 s on 32 vCPUs (Intel Xeon).", "RPBE relaxation of the crystal, with a search for lower electronic states, in our DFT code (4 atoms): 13 s on 32 vCPUs (AMD EPYC).", "RPBE phonons and their Hall coefficient, in our DFT code (4 atoms): 150 s on 32 vCPUs (AMD EPYC).", "r²SCAN Fermi sheets at 295 K, for the sum over their triangles, in our DFT code (4 atoms): 86 s on 16 vCPUs (Intel Xeon).", "PBEsol Fermi sheets at 295 K, for the sum over their triangles, in our DFT code (4 atoms): 26 s on 16 vCPUs (AMD EPYC).", "LAK Fermi sheets at 295 K, for the sum over their triangles, in our DFT code (4 atoms): 45 s on 16 vCPUs (AMD EPYC).", "HSE06 Fermi sheets at 295 K, for the sum over their triangles, in our DFT code (4 atoms): 83 s on 16 vCPUs (AMD EPYC)."]}